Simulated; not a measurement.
{"material": "amorphous Ge₁₄Sb₉Te₇₁Se₆", "family": "selector and phase-change alloys", "design": {"base": "Te", "second": "Sb", "second_percent": 9, "third": "Ge", "third_percent": 14, "fourth": "Se", "fourth_percent": 6}, "nominal_atomic_percent": {"Ge": 14.0, "Sb": 9.0, "Se": 6.0, "Te": 71.0}, "method": "One cell of this glass, which learned potentials quenched from the melt and DFT then relaxed. One cell's values scatter about the glass's. The melts were cooled under a load, which was chosen to bring six trial glasses near their measured densities. So fast a quench leaves more disorder than a real glass has, and the composition may really crystallise or unmix. VASP then calculated the cells in r²SCAN+rVV10 at one k-point, without spin. A cell counts as relaxed if no force is over 0.15 eV/Å. A learned potential proposes how the ions follow a strain or a field, and directions in which it slides are pinned. That can leave one cell's modulus a fifth too high. The moduli are Voigt's averages, an upper bound. Neighbours are counted within 0.4 Å of the sum of their covalent radii but not across four-membered rings, and their means are over the atoms. The mean bond length averages each kind of bond's median. The formation energy is from the elements' crystals and molecules, whose runs had their own cutoff and k-meshes, with no correction. The electrons' responses are plain r²SCAN's. The spectrum is of independent electrons on a finer mesh, with the empty bands raised by HSE06's shift. Tauc's line is fitted where α is 100,000 to 400,000 per cm. The index is at 1550 nm, from that spectrum alone. The index leaves out the defects' absorption, below the Tauc gap or under 0.25 eV in r²SCAN. A nearly gapless cell's index can be a fifth from the others'.", "check_against_measurements": {"summary": "Against measurements on chalcogenide films and glasses, this method's mean error, and its root-mean-square error in a change, were: density 3% low and 4% (32 cases, and 1 with no value); Young's modulus 14% low and 20% (32 cases); index 7% high and 11% (18 cases); dielectric constant κ 4% high and 24% (8 cases, and 2 with no value); Tauc gap 22% low and 29% (27 cases). Over amorphous materials of all sorts, they were 1% high and 2% for 50 bond lengths, and 1% high and 13% for 53 coordination numbers. Between like materials the Tauc gap did no better than predicting no change. There were too few cases to judge dielectric constant κ. No formation energy or thermal conductivity was compared.", "properties": {"density": {"bar": "met", "least_change_taken_as_resolved": "10%"}, "Young's modulus": {"bar": "missed, with an error in a change of 20%, against a bar of 13% and 44% for predicting no change", "least_change_taken_as_resolved": "22%"}, "refractive index": {"bar": "missed, with an error in a change of 11%, against a bar of 3.5% and 22% for predicting no change", "least_change_taken_as_resolved": "13%"}, "mean bond length": {"bar": "missed, with an error in a change of 2.7% among films, against a bar of 2% and 22% for predicting no change", "least_change_taken_as_resolved": "4%"}, "mean coordination number": {"bar": "missed, with an error in a change of 13% (15% among films), against a bar of 10% and 69% for predicting no change", "least_change_taken_as_resolved": "17%"}}, "failed": {"Tauc gap, between like materials": "an error in a change of 29%, against a bar of 9% and 24% for predicting no change"}}, "atoms_in_the_cell": {"Ge": 14, "Sb": 10, "Se": 6, "Te": 72}, "density_g_per_cm3": 5.49, "youngs_modulus_gpa": 18.634, "mean_coordination": 2.431, "mean_bond_length_angstrom": 2.743, "formation_energy_ev_per_atom": 0.05, "bulk_modulus_gpa": 14.757, "shear_modulus_gpa": 7.225, "failures": [], "structure_from_the_learned_potential": {"cubic_cell_side_angstrom": 15.14, "positions_angstrom": {"Ge": [[11.905, 14.72, 8.741], [12.509, 8.46, 12.947], [2.762, 8.702, 5.459], [3.15, 3.019, 4.25], [1.159, 7.303, 0.31], [0.404, 10.355, 7.341], [6.051, 12.316, 4.009], [0.687, 2.819, 7.448], [14.749, 10.608, 10.83], [11.992, 9.257, 8.996], [5.888, 12.581, 13.94], [14.751, 14.781, 1.576], [13.963, 11.569, 14.86], [7.012, 13.724, 0.666]], "Sb": [[6.337, 13.154, 7.439], [14.578, 3.099, 0.311], [8.624, 5.459, 5.52], [13.119, 2.67, 11.971], [10.714, 11.001, 7.316], [3.603, 10.241, 14.887], [3.553, 0.954, 10.52], [10.054, 5.667, 2.312], [4.392, 5.206, 6.914], [6.951, 5.119, 14.131]], "Se": [[6.021, 10.222, 13.932], [5.848, 14.379, 5.144], [7.724, 12.138, 2.318], [1.308, 8.947, 2.169], [4.006, 11.66, 2.964], [13.383, 9.23, 15.063]], "Te": [[7.511, 1.786, 2.268], [3.899, 4.161, 9.563], [11.657, 12.742, 0.062], [5.242, 0.269, 1.494], [3.345, 4.075, 1.872], [6.782, 13.51, 11.66], [12.826, 5.08, 10.396], [12.706, 13.039, 5.965], [1.539, 4.542, 5.637], [12.829, 4.693, 4.672], [5.537, 7.456, 11.019], [10.717, 3.41, 0.624], [4.605, 7.182, 4.395], [12.601, 4.967, 14.38], [9.645, 14.819, 7.099], [10.064, 1.846, 5.273], [9.359, 7.855, 0.638], [9.393, 13.346, 12.807], [13.237, 2.303, 7.062], [2.907, 7.125, 11.813], [11.273, 5.936, 6.678], [7.046, 5.944, 7.816], [10.177, 12.786, 9.554], [0.885, 3.55, 13.07], [0.456, 7.94, 4.377], [13.951, 0.947, 3.762], [1.033, 0.717, 12.764], [10.818, 1.347, 10.675], [11.011, 3.405, 8.642], [14.651, 0.779, 10.424], [7.84, 4.209, 10.484], [7.385, 10.889, 10.034], [3.532, 13.225, 10.884], [4.518, 3.869, 13.394], [10.11, 7.335, 13.183], [11.262, 10.757, 2.691], [11.224, 0.985, 2.933], [8.907, 0.048, 14.89], [14.0, 10.619, 5.115], [1.154, 4.381, 9.519], [10.447, 12.83, 4.268], [12.029, 10.544, 11.355], [0.711, 5.072, 2.006], [10.218, 7.367, 9.531], [0.15, 12.45, 12.821], [14.297, 8.212, 8.457], [3.628, 12.49, 8.177], [5.417, 1.344, 12.596], [12.748, 6.578, 2.603], [8.53, 9.126, 8.037], [2.743, 7.856, 7.884], [5.336, 0.995, 8.246], [5.694, 7.864, 1.955], [14.731, 12.393, 8.839], [0.176, 12.248, 1.853], [4.875, 9.637, 9.39], [8.663, 8.002, 4.289], [1.906, 0.519, 7.209], [3.947, 7.097, 15.021], [2.046, 9.693, 12.544], [12.83, 0.159, 14.988], [6.843, 4.472, 1.826], [5.514, 3.087, 5.271], [14.383, 6.686, 12.317], [3.469, 13.193, 14.503], [6.586, 10.677, 5.939], [1.728, 1.043, 1.098], [11.436, 8.981, 4.965], [7.863, 1.712, 9.067], [8.759, 3.288, 13.004], [2.04, 0.609, 4.296], [2.686, 11.316, 5.149]]}}, "structure_relaxed_by_dft": {"cubic_cell_side_angstrom": 15.323, "positions_angstrom": {"Ge": [[11.923, 14.815, 8.214], [12.477, 8.754, 12.926], [2.773, 8.78, 5.528], [3.234, 3.156, 4.5], [1.051, 7.192, 0.388], [0.38, 10.532, 7.271], [6.046, 12.436, 4.244], [0.404, 2.257, 8.636], [14.986, 10.783, 10.792], [12.159, 9.562, 8.936], [5.857, 12.647, 14.302], [15.075, 14.859, 1.368], [14.089, 11.699, 14.872], [7.009, 13.83, 0.826]], "Sb": [[6.449, 13.287, 7.717], [14.886, 2.908, 0.669], [9.191, 5.335, 5.849], [13.184, 3.173, 12.392], [10.636, 11.255, 7.279], [3.464, 10.304, 15.169], [3.805, 0.942, 10.723], [10.084, 6.009, 2.144], [4.284, 5.374, 7.072], [6.731, 5.216, 14.38]], "Se": [[5.929, 10.277, 14.303], [5.917, 14.492, 5.408], [7.716, 12.261, 2.514], [1.088, 8.99, 2.12], [4.026, 11.808, 3.15], [13.467, 9.385, 15.048]], "Te": [[7.633, 1.855, 2.39], [3.923, 4.158, 9.675], [11.867, 12.95, 0.098], [5.373, 0.32, 1.731], [3.458, 4.244, 2.119], [6.868, 13.478, 12.023], [13.192, 5.298, 10.499], [12.838, 13.138, 5.762], [1.739, 4.648, 6.01], [12.93, 4.991, 4.441], [5.521, 7.48, 11.25], [10.606, 3.314, 0.096], [4.866, 7.445, 4.605], [12.675, 5.043, 14.535], [9.811, 0.013, 6.516], [10.609, 2.12, 4.878], [9.239, 8.11, 0.369], [9.414, 13.102, 13.285], [13.664, 2.307, 6.959], [2.879, 7.229, 12.076], [11.769, 6.204, 6.821], [7.448, 5.817, 8.038], [10.123, 13.151, 9.367], [0.614, 3.63, 13.338], [0.541, 7.883, 4.364], [14.225, 0.998, 3.447], [1.097, 0.892, 12.877], [11.212, 1.211, 10.386], [11.608, 3.321, 8.57], [14.731, 0.771, 10.635], [8.257, 4.137, 10.224], [7.446, 10.946, 10.274], [3.544, 13.405, 11.06], [4.471, 3.671, 13.67], [10.046, 7.64, 13.123], [11.138, 10.663, 2.794], [11.56, 1.032, 2.522], [8.995, 15.155, 15.142], [14.054, 10.643, 5.059], [1.228, 4.546, 9.784], [10.448, 12.934, 4.209], [12.241, 10.863, 11.312], [0.783, 4.993, 2.239], [10.5, 7.548, 9.54], [0.149, 12.592, 12.871], [14.526, 8.452, 8.532], [3.721, 12.648, 8.399], [5.571, 1.238, 12.905], [12.743, 6.919, 2.473], [8.653, 9.239, 8.152], [2.612, 8.013, 7.995], [5.603, 0.99, 8.499], [5.533, 8.077, 2.022], [15.01, 12.601, 8.795], [0.178, 12.306, 1.715], [4.977, 9.756, 9.665], [8.874, 7.707, 4.282], [2.206, 0.732, 7.379], [3.841, 7.12, 15.219], [2.003, 9.852, 12.697], [13.242, 15.281, 14.814], [6.818, 4.472, 1.873], [5.578, 3.217, 5.545], [14.425, 7.075, 12.355], [3.417, 13.262, 14.771], [6.536, 10.763, 6.155], [1.832, 1.096, 0.912], [11.565, 9.026, 5.064], [8.143, 1.414, 9.666], [8.654, 3.371, 13.393], [2.08, 0.762, 4.586], [2.488, 11.381, 5.197]]}}, "run_times": ["melt and quench on a learned NEP in LAMMPS, and an anneal on PET-MAD-S 1.6, 6 runs (97 to 102 atoms): 889 to 994 s each on 4 vCPUs (AMD EPYC).", "r²SCAN+rVV10 relaxation in VASP, 6 runs (97 to 102 atoms): 873 to 4,333 s each on 16 vCPUs (AMD EPYC, Intel Xeon).", "r²SCAN response to a field in VASP (97 atoms): 2,963 s on 16 vCPUs (AMD EPYC).", "r²SCAN+rVV10 force constants in VASP (97 atoms): 726 s on 16 vCPUs (AMD EPYC).", "r²SCAN+rVV10 elastic constants in VASP, 6 runs (97 to 102 atoms): 1,156 to 1,760 s each on 16 vCPUs (AMD EPYC, Intel Xeon).", "HSE06 levels in VASP, 4 runs (97 to 102 atoms): 239 to 347 s each on 16 vCPUs (AMD EPYC).", "r²SCAN optical spectrum in VASP, 4 runs (97 to 102 atoms): 786 to 926 s each on 16 vCPUs (AMD EPYC).", "r²SCAN response to a field in VASP, with no result, 3 runs: 121 to 8,214 s each on 16 vCPUs (AMD EPYC, Intel Xeon)."]}